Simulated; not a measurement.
{"step": "W((CH3)3CN)2(N(CH3)2)2* → W((CH3)3CN)2(N(CH3)2)* + N(CH3)2*", "face": "W(110)", "about": "Part of a network of reactions for the thermal atomic layer deposition of W on itself. The slab was cut from the crystal at rev-vdW-DF2's lattice (a = 3.172 Å), and is 6.7 Å thick, with its lowest 50% of atoms held. In rev-vdW-DF2's tests of this slab with Cl, CO and an adatom, a finer k-mesh than the energies' moved an energy of adsorption by up to 0.04 eV (2.1%), a wider cell (where the site was the same) by 0.010 eV (0.5%), and more held layers by 0.02 eV (0.8%), where the percentages are of those energies' mean size.", "method": "Plane-wave PAW DFT in our DFT code. rev-vdW-DF2 made the structures and vibrations, from starts that learned potentials proposed, and r²SCAN+rVV10, optB88-vdW and RPBE are single points on those structures. optB88-vdW is close kin to rev-vdW-DF2, so their agreement shows little, and RPBE has no dispersion, so it binds large fragments too weakly. A star marks what is adsorbed. Each fragment is alone in its cell on a clean face, where a film that grows is crowded and rough. Energies are electronic, with no zero-point energy unless they say so. The slab is W100, with its lowest 50 atoms held, in a cell of 1.78 nm² by 25 Å, with a dipole correction. Its k-mesh is 2×2 shifted for structures and 3×3 shifted for energies, which are extrapolated from a Gaussian smearing of 0.2 eV. Each energy had a search for lower electronic states. rev-vdW-DF2's also tested for a magnet, and the other methods have spin only where it found one. Wavenumbers are with the slab held still, so by the reduced mass the stretch of a bond to one of its atoms is too low, by up to about half where that atom is much the lighter. Reactants and products are each at their lowest found, and apart, from runs that aren't among those timed here. For a metal complex that any cycle doses, a whole silane, H2, O2, O3 and N2O, that is only among the forms in which it lands from the gas. Free molecules and solids were relaxed in rev-vdW-DF2 too, in cells and meshes of their own, and each method has one cutoff for them and the slab. Atoms count as bonded within 1.22 times the sum of their covalent radii plus 0.1 Å, and hollows of different stacking aren't told apart.", "search": "The learned potential PET-MAD began 18 scans and 40 guesses with the bonds half made, and refined the lowest, which it also tried at 24 other places. Another learned potential climbed from 32 copies of the lowest tops. DFT tried 1 of the lowest paths, and a lower one may exist. Moves between sites and conformers are taken to be faster than the step. One calculator jumped between all these structures, which is the likely cause of any warning on its trajectory's energy.", "known_errors": ["Against 15 barriers of small molecules on Ru, Rh, Ir and NiAl, derived from measurements (three are those of functionals that match molecular beams, one of them RPBE), the mean absolute error was 0.41 eV (46% of the mean size) in rev-vdW-DF2, 0.50 (55%) in r²SCAN+rVV10, 0.35 (39%) in optB88-vdW and 0.16 (18%) in RPBE. On average rev-vdW-DF2 put the 7 from the gas 0.56 eV (77%) too low, the 5 splittings on the surface 0.29 eV (31%) too low and the 3 recombinations 0.28 eV (22%) too high. In rev-vdW-DF2, 29 differences between them of over 0.2 eV (0.87 on average) were 58% off, and 86% had the right sign. So rev-vdW-DF2 missed our pass mark (0.2 eV and 25%, with differences under 50% off and 85% right in sign). RPBE met it. Trends between faces are barely tested. No measured case had a halogen, a precursor or a large ligand, or was on Mo or a silicide.", "In all 26 whole reactions that were checked against tabulated enthalpies (of metal halides, carbonyls and RuO₄), all four methods put the way from the gaseous precursor to the film too far uphill, by a mean 1.6 to 1.9 eV a molecule (47% to 57% of the mean size). Their spread doesn't show this error, and how it's shared among the steps is unknown.", "A random 162 steps were searched again on PET-MAD alone, about three times as hard and from another seed. In rev-vdW-DF2 its top was over 0.1 eV lower (about 14% of a typical barrier) in 24, and that much higher in 11. Only 10 of the lower ones were converged saddles that lead to the products, and those were at most 0.5 eV lower.", "As a test of the program alone, VASP made r²SCAN+rVV10 single points on the same structures for 1099 steps of smaller fragments without spin. Its barriers differed from our DFT code's by a mean 0.004 eV (0.6% of their mean size), and by at most 0.03."], "outcome": "The top is a saddle that was converged on DFT's forces, with a negative curvature along its mode. DFT relaxations from its two sides gave the structures before and after it. Those could stop at 0.05 eV/Å, so either may be a shelf and no true minimum.", "top_above_the_reactants_eV": {"rev-vdW-DF2": 0.19, "r²SCAN+rVV10": 0.18, "optB88-vdW": 0.2, "RPBE": -0.05, "range": "0.25 eV, 161% of their mean size (0.02 eV without RPBE)"}, "top_above_the_free_molecule_eV": {"rev-vdW-DF2": -4.38, "r²SCAN+rVV10": -5.01, "optB88-vdW": -4.41, "RPBE": -0.67, "range": "4.34 eV, 120% of their mean size (0.63 eV without RPBE)", "signs": "agree"}, "reaction_energy_eV": {"rev-vdW-DF2": -0.97, "r²SCAN+rVV10": -1.11, "optB88-vdW": -0.86, "RPBE": -1.41, "range": "0.55 eV, 51% of their mean size (0.25 eV without RPBE)", "signs": "agree"}, "rates": {"about": "By transition-state theory, at kT/h over the highest in free energy of the top and the two sides, with no tunnelling, diffusion or count of equivalent paths. Where two fragments meet, a constant is per site, and is to be multiplied by both coverages. The adsorbate's atoms vibrate harmonically on a rigid slab, with imaginary modes and those under 50 cm⁻¹ raised to that, which understates the entropy of what is loosely bound.", "°C": [200, 300, 400], "forward": {"rev-vdW-DF2_zero_point_change_to_the_top_eV": -0.06, "rev-vdW-DF2_prefactor_over_the_top_at_300_°C_per_s": "3.4e+13", "log10_rate_constant_per_s": {"rev-vdW-DF2": [12.0, 12.3, 12.6], "r²SCAN+rVV10": [12.1, 12.4, 12.6], "optB88-vdW": [11.9, 12.2, 12.5], "RPBE": [13.0, 13.1, 13.1], "range": [1.1, 0.9, 0.6], "range_without_RPBE": [0.2, 0.2, 0.1]}}, "backward": {"rev-vdW-DF2_zero_point_change_to_the_top_eV": -0.03, "rev-vdW-DF2_prefactor_over_the_top_at_300_°C_per_s": "2.4e+12", "log10_rate_constant_per_s": {"rev-vdW-DF2": [0.3, 2.4, 3.9], "r²SCAN+rVV10": [-1.0, 1.3, 3.0], "optB88-vdW": [1.4, 3.3, 4.7], "RPBE": [-3.4, -0.7, 1.2], "range": [4.8, 4.0, 3.5], "range_without_RPBE": [2.4, 2.0, 1.7]}}, "from_the_gas": {"about": "Of an ideal gas that is trapped at every collision, and then either leaves or takes this step, on 15 sites a nm².", "collisions_per_site_and_s_at_10_Pa": [4000.0, 3600.0, 3300.0], "log10_chance_per_collision": {"rev-vdW-DF2": [0.0, 0.0, 0.0], "r²SCAN+rVV10": [0.0, 0.0, 0.0], "optB88-vdW": [0.0, 0.0, 0.0], "RPBE": [-3.8, -4.9, -5.7], "range": [3.8, 4.9, 5.7], "range_without_RPBE": [0.0, 0.0, 0.0]}}}, "in_rev-vdW-DF2": {"apart": {"W((CH3)3CN)2(N(CH3)2)2*": "W to 4 W; N to 1 W (×3)", "W((CH3)3CN)2(N(CH3)2)*": "W to 4 W; C to 1 W; H to 1 W; N to 2 W; N to 1 W", "N(CH3)2*": "N to 2 W"}, "along_the_path": {"before": {"eV_against_the_top_on_the_structures_mesh": -0.19, "parting_W1–N34_Å": 2.47, "bonded": "W to 4 W; N to 1 W (×3)"}, "top": {"eV_against_the_top_on_the_structures_mesh": 0.0, "parting_W1–N34_Å": 3.57, "bonded": "W to 3 W; N to 1 W (×3)"}, "after": {"eV_against_the_top_on_the_structures_mesh": -0.65, "parting_W1–N34_Å": 4.08, "bonded": "W to 3 W; N to 1 W (×2); N to 2 W"}}, "at_the_top": {"bonds_to_the_slab_Å": {"W1–W(s)": [2.69, 2.72, 2.88], "N15–W(s)": [2.03], "N29–W(s)": [2.02], "N34–W(s)": [2.08]}, "own_bonds_Å": {"C2–C6": 1.53, "C6–C7": 1.53, "C6–C11": 1.54, "W1–N15": 1.95, "C6–N15": 1.49, "C16–C20": 1.54, "C20–C21": 1.53, "C20–C25": 1.53, "W1–N29": 1.94, "C20–N29": 1.48, "C30–N34": 1.46, "N34–C35": 1.47, "W1–N43": 1.99, "C39–N43": 1.46, "N43–C44": 1.45}, "bader_charge_e": -1.33, "bader_charges_e": {"W1": 1.38, "C2": 0.01, "C6": 0.35, "C7": 0.01, "C11": 0.02, "N15": -1.19, "C16": 0.02, "C20": 0.36, "C21": -0.0, "C25": 0.01, "N29": -1.17, "C30": 0.28, "N34": -1.08, "C35": 0.31, "C39": 0.32, "N43": -1.11, "C44": 0.34}, "work_function_eV": {"clean": 5.04, "with_it": 3.58}, "d_band_centre_of_the_bonded_atoms_when_clean_eV": 0.01, "largest_move_of_a_slab_atom_Å": 0.27, "wavenumbers_cm-1": "122i 51 56 64 74 87 92 102 109 112 120 132 142 152 163 173 183 197 202 212 224 231 233 242 250 264 267 274 278 285 288 310 314 318 328 341 358 371 381 395 406 475 488 510 518 532 538 598 631 775 781 869 883 888 895 896 896 915 934 940 959 969 983 1001 1005 1009 1016 1024 1052 1074 1104 1121 1126 1129 1136 1166 1181 1182 1191 1204 1225 1294 1308 1312 1318 1330 1351 1358 1371 1375 1375 1381 1388 1398 1400 1401 1403 1405 1412 1417 1419 1423 1426 1435 1439 1442 1444 1448 1448 1453 1459 2455 2708 2715 2826 2829 2859 2866 2868 2901 2905 2907 2910 2916 2935 2954 2959 2961 2965 2966 2970 2975 3003 3006 3011 3017 3037 3042 3045 3046 3061", "structure_Å": "W1 0.00 0.00 2.32; C2 -3.61 -2.38 3.04; H3 -4.21 -1.54 2.64; H4 -4.11 -2.73 3.96; H5 -3.67 -3.21 2.32; C6 -2.16 -1.98 3.34; C7 -1.35 -3.26 3.53; H8 -0.32 -3.04 3.84; H9 -1.82 -3.91 4.29; H10 -1.31 -3.84 2.59; C11 -2.14 -1.16 4.64; H12 -2.55 -1.75 5.47; H13 -1.11 -0.88 4.91; H14 -2.74 -0.25 4.53; N15 -1.57 -1.16 2.24; C16 1.92 -1.46 4.73; H17 1.97 -0.38 4.91; H18 0.89 -1.80 4.91; H19 2.57 -1.96 5.47; C20 2.39 -1.82 3.31; C21 2.41 -3.34 3.16; H22 3.03 -3.81 3.94; H23 2.92 -3.62 2.20; H24 1.41 -3.78 3.17; C25 3.81 -1.27 3.14; H26 3.83 -0.17 3.13; H27 4.27 -1.65 2.19; H28 4.48 -1.63 3.93; N29 1.51 -1.22 2.28; C30 -4.11 1.61 2.68; H31 -4.25 2.00 3.71; H32 -5.04 2.00 2.14; H33 -4.15 0.52 2.70; N34 -2.88 2.10 2.07; C35 -2.29 3.18 2.87; H36 -2.32 2.92 3.95; H37 -1.25 3.36 2.57; H38 -2.85 4.14 2.77; C39 1.89 2.06 3.55; H40 1.73 3.14 3.41; H41 2.49 1.70 2.70; H42 2.48 1.91 4.48; N43 0.62 1.35 3.64; C44 -0.08 1.72 4.86; H45 -0.15 2.82 4.95; H46 -1.10 1.31 4.88; H47 0.46 1.36 5.75; W(s) -1.55 -1.22 0.21; W(s) 1.31 -1.19 0.26; W(s) 0.35 1.40 0.05; W(s) -2.37 1.46 0.16"}}, "notes": ["Whatever has over nine atoms other than H is in a wider cell than the rest. Each energy is taken against its own cell's clean slab.", "In RPBE the top lies below the reactants or the products, so the barrier is only the rise to the higher of those."], "run_times": ["a search for a fragment's poses with the learned potential PET-MAD (147 atoms): 3,615 s on 16 vCPUs (Intel Xeon).", "a search for a step's saddles with the learned potential PET-MAD (147 atoms): 1,098 s on 16 vCPUs (AMD EPYC).", "rev-vdW-DF2 search for a saddle and its ends in our DFT code, with the learned potential PET-MAD choosing the steps (147 atoms): 1,293 s on 16 vCPUs (AMD EPYC).", "rev-vdW-DF2 relaxation of a slab in our DFT code (100 atoms): 89 s on 16 vCPUs (AMD EPYC).", "rev-vdW-DF2 single point on a slab in our DFT code, with a search for lower electronic states, 3 runs (100 to 147 atoms): 66 to 1,211 s each on 16 vCPUs (AMD EPYC, Intel Xeon).", "r²SCAN+rVV10 single point on a slab in our DFT code, with a search for lower electronic states, 2 runs (100 to 147 atoms): 385 to 1,160 s each on 16 vCPUs (AMD EPYC, Intel Xeon).", "optB88-vdW single point on a slab in our DFT code, with a search for lower electronic states, 2 runs (100 to 147 atoms): 130 to 225 s each on 16 vCPUs (AMD EPYC, Intel Xeon).", "RPBE single point on a slab in our DFT code, with a search for lower electronic states, 2 runs (100 to 147 atoms): 146 to 159 s each on 16 vCPUs (Intel Xeon).", "searches for saddles and their ends with a learned potential, and not DFT (147 atoms): 48 s on one shared H100.", "rev-vdW-DF2 force constants of an adsorbate by finite differences in our DFT code, 8 runs (147 atoms): 1,190 to 6,216 s each on 16 vCPUs (AMD EPYC, Intel Xeon)."]}